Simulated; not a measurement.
{"formula": "Au2HfAl", "space_group": "Fm-3m", "property": "relaxed structure and ground state", "method": {"name": "r²SCAN", "program": "VASP 6.6.1", "in_general": "The crystal is relaxed with density functional theory in VASP, a plane-wave PAW code, using r²SCAN, a meta-GGA functional, with spin. DFT starts from a learned potential's guess (PET-MAD or PET-OMat) where that lies near the starting structure, and from the starting structure too where the guess goes far. A few collinear magnetic orders are tried wherever a moment survives, and the relaxation keeps the starting symmetry unless such an order lowers it. All this is at 0 K, for perfectly ordered crystals, without zero-point energy, spin–orbit coupling, a Hubbard U or long-range dispersion forces. VASP gives the energies, forces and stresses, and our own optimiser moves the atoms and the cell, with the stress corrected for the finite cutoff.", "caveats": ["In tests, the formation energies of hafnium's oxides and nitrides differed by up to 0.07 eV per atom between programs that used the same functional."]}, "values": {"volume_Å3_per_atom": 17.67, "density_g_per_cm3": 14.08, "formation_energy_eV_per_atom": -0.532, "cohesive_energy_eV_per_atom": 4.73, "band_gap_eV": 0.0, "magnetic_order": "none"}, "structure": {"cell": {"a": 6.563}, "sites": [["Au", "8c", 0.25, 0.25, 0.25], ["Hf", "4a", 0, 0, 0], ["Al", "4b", 0.5, 0.5, 0.5]], "relaxed_in": "r²SCAN", "starting_structure": "a calculated one from the Materials Project", "before_relaxation": {"space_group": "Fm-3m", "cell": {"a": 6.624}, "sites": [["Au", "8c", 0.25, 0.25, 0.25], ["Hf", "4a", 0, 0, 0], ["Al", "4b", 0.5, 0.5, 0.5]]}}, "notes_on_the_results": {"notes": ["Relaxed Au₂HfAl: space group Fm-3m, 4 atoms in the primitive cell, 17.67 Å³ per atom, 14.08 g/cm³", "Neighbours: Au has 4 Hf at 2.84 Å, 4 Al at 2.84 Å and 6 Au at 3.28 Å. Hf has 8 Au at 2.84 Å and 6 Al at 3.28 Å. Al has 8 Au at 2.84 Å and 6 Hf at 3.28 Å.", "Formation energy: −0.532 eV per atom, from fcc Au (space group Fm-3m), hcp Hf (space group P6_3/mmc) and fcc Al (space group Fm-3m).", "Cohesive energy: 4.73 eV per atom, from free atoms. The elements' own are Au 3.39, Hf 6.43, Al 3.60. These all leave out spin–orbit coupling, which usually lowers a free atom's energy more than a bound one's, and so would probably lower the crystal's cohesive energy.", "Magnetism: no moments. No lower state came from starting with parallel spins.", "Band gap (r²SCAN): none, so it is a metal. The density of states at the Fermi level, averaged over about 0.1 eV, is 0.27 per eV per atom."]}, "run_times": {"this_calculation": ["VASP, r²SCAN single point, 3 runs (4 atoms, light settings): from 34 s (7×7×7 k-mesh) to 73 s (7×7×7 k-mesh, spin-polarised) on 4 vCPUs (AMD EPYC), summing to 2.5 min.", "The learned potential PET-OMat, finite-difference Hessian to precondition DFT's relaxation, 2 runs (4 atoms): 11 to 12 s each on 4 vCPUs (AMD EPYC).", "VASP, r²SCAN relaxation (4 atoms, 7×7×7 k-mesh, 2 steps): 78 s on 4 vCPUs (AMD EPYC).", "VASP, r²SCAN relaxation (4 atoms, 12×12×12 k-mesh, 2 steps): 1.9 min on 16 vCPUs (Intel Xeon).", "VASP, r²SCAN single point with band energies (4 atoms, 9×9×9 k-mesh, bands at 72 k-points): 2.2 min on 4 vCPUs (AMD EPYC).", "Together these used 56 vCPU-minutes."]}}